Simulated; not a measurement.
{"formula": "Sr2MnNi3As4", "space_group": "P-4m2", "property": "magnetic ground state among collinear orders", "method": {"name": "r²SCAN", "program": "dft", "known_error": "On metals of V to Ni other than oxides and halides in our tests, it told rightly whether a magnet has a net moment or is an antiferromagnet in 82 of 96, made strong magnets' net moments 14% too large on average, and gave moments to 13 of 22 that have no magnetic order. Its competing phases and elements may have used any of our builds. Put on one zero, their energies agreed within 0.13 meV per atom in nine of ten, but about one magnetic run in fifty ended in another state."}, "notes": ["The moments are spins alone, and a site's is that within a sphere whose radius is about 0.4 of its atom's shortest bond.", "A label such as Ni1 counts that element's sites, in the structure's order.", "The polarisation is averaged over about 0.1 eV.", "Moments that are too large can reverse the polarisation's sign, as they do in iron.", "In our tests r²SCAN made most magnetic metals' net moments too large, a few by over half. A weak moment can be several times too large, and even a large one may not be real."], "caution": "Some of these results are doubtful; see the notes after them.", "structure": {"cell": {"a": 4.246, "c": 9.937}, "sites": [["Sr", "2g", 0, 0.5, 0.2588], ["Mn", "1a", 0, 0, 0], ["Ni", "1b", 0.5, 0.5, 0], ["Ni", "2g", 0, 0.5, 0.6111], ["As", "1c", 0.5, 0.5, 0.5], ["As", "1d", 0, 0, 0.5], ["As", "2g", 0, 0.5, 0.8613]], "relaxed_in": "r²SCAN", "starting_structure": "a calculated one from the Alexandria database"}, "values": {"magnetic_order": "ferromagnetic", "kind_of_order_is_decided_in_this_method": true, "net_moment_μB_per_formula_unit": 3.87, "magnetisation_T": 0.25, "site_moments_μB": {"Mn": 3.85, "Ni1": -0.13, "Ni2": -0.04, "As3": -0.06}, "spin_polarisation_at_fermi_level_percent": 13, "list_of_orders": [{"order": "parallel spins", "energy_meV_per_magnetic_atom": 0}, {"order": "spins opposed in none of the Mn–Mn pairs at 4.25 Å and all at 9.94 Å", "energy_meV_per_magnetic_atom": 8.0}, {"order": "spins opposed in 1/4 of the Mn–Mn pairs at 4.25 Å and none at 9.94 Å", "energy_meV_per_magnetic_atom": 18.8}, {"order": "spins opposed in half of the Mn–Mn pairs at 4.25 Å and none at 9.94 Å", "energy_meV_per_magnetic_atom": 28}, {"order": "spins opposed in all of the Mn–Mn pairs at 4.25 Å and none at 9.94 Å", "energy_meV_per_magnetic_atom": 60}]}, "ground_state": {"method": "r²SCAN", "program": "dft", "energy_above_hull_meV_per_atom": 38}, "notes_on_the_results": {"notes": ["By their coarse meshes of k-points, the list's energies can be several meV off.", "This is the lowest state found from seven collinear starts. The list's distances and energies, per Mn, are from rougher runs with fewer k-points, on the structure relaxed from parallel spins. With the full k-points, and relaxed only where that promised a gain, the best other state lies 5.9 meV per Mn higher. The list leaves out further states, from +37 up."]}}